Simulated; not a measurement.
{"material": "monolayer Bi₂Se₃ on In(001)", "family": "contacts to monolayer semiconductors", "design": {"channel": "Bi2Se3", "contact": "In", "face": "(001)"}, "system": "monolayer Bi₂Se₃ on In(001)", "channel": "Bi₂Se₃", "contact": "In", "contact_structure": "body-centred tetragonal", "contact_face": "(001)", "method": "One unstrained sheet on a slab of the contact, relaxed in r²SCAN+rVV10 by our DFT code, with 0.1 eV of Gaussian smearing, from a structure that the learned potential PET-MAD had chosen and relaxed. The Fermi level and the electrostatic potential are from r²SCAN+rVV10 single points in our DFT code. The work of separation is from r²SCAN+rVV10 single points on the whole and its two parts, in our DFT code. The free sheet's HSE06 band edges, from our DFT code, with spin–orbit shifts from HSE06 runs with and without the coupling in our DFT code, are placed by the electrostatic potential at the sheet's innermost atoms. The values are the cells' weighted mean. The check against measurements used spin–orbit shifts from r²SCAN+rVV10 in VASP, and wasn't repeated with the shifts that are used here.", "check_against_measurements": {"summary": "Against published spectra of 18 monolayers on clean conductors (such as those of Bruix et al.), hole barriers were 0.20 eV off (root mean square, and 0.64 at worst), and the change from one channel to another 0.13 eV off, while three monolayer transistors' electron barriers (Xing et al. and Liu et al.) were 0.16 to 0.63 eV under the calculated ones. The change from one contact to another is much less sure: in those spectra it was 0.23 eV off, no better than predicting no change (0.20), and in devices, mostly of thicker flakes that were calculated as one sheet, it was 0.34 eV off against 0.42, a gain that rests on one laboratory's series, with only 5 of 14 large calculated changes measured at half their size or more. One more measured contact gave no result, as its relaxation didn't settle. A later comparison, with one spectrum each of MoSSe, WSSe, PtTe₂, phosphorene, arsenene and PbI₂ (such as that of Sakano et al.), was worse: their hole barriers were 0.38 eV off (0.73 for phosphorene), and a change of channel 0.41 eV, against 0.73 for predicting none. Beyond those, only the dichalcogenides of Mo and W, PtSe₂, InSe and GaSe were compared. The other properties, the metallic compounds and most of the other contacts weren't.", "properties": {"electron barrier": {"bar": "missed, with an error of 0.23 eV in a change of contact in spectra, against 0.20 for predicting no change, though it met the bar in devices and, over all the spectra, for a change of channel", "least_change_taken_as_resolved": "0.45 eV"}, "hole barrier": {"bar": "missed, with an error of 0.23 eV in a change of contact in spectra, against 0.20 for predicting no change, though it met the bar in devices and, over all the spectra, for a change of channel", "least_change_taken_as_resolved": "0.45 eV"}}, "failed": {"a barrier's change between two contacts, against spectra": "an error in a change of 0.23 eV, against a bar of 0.40 and 0.20 for predicting no change, though it beat that against devices"}}, "limits": "This is an ideal, clean and static contact to an undoped sheet, unlike a metal that is evaporated straight onto one. The free sheet's edges are moved rigidly, which leaves out the contact's screening of the gap and the mixing of their states. Barriers read from transistors can be far lower. Only pure Fe, Co and Ni have spin, and no charge density wave is looked for, though a contact's free top layer can relax into one. The sheet can shift one thin slab's work function by up to about 0.3 eV.", "caution": "Some of these results are doubtful; see the notes after them.", "definitions": "The electron barrier is the sheet's conduction edge less the Fermi level, and the hole barrier the Fermi level less its valence edge. The spacing is between the two facing planes of atoms. The work of separation parts the two without letting either relax.", "free_sheet": {"structure": "quintuple layer", "lattice_A": [4.129, 4.129], "ionisation_energy_eV": 6.283, "electron_affinity_eV": 5.511}, "values": {"electron_barrier_eV": -0.966, "hole_barrier_eV": 1.738, "work_function_of_slab_underside_eV": 4.035, "vacuum_level_change_on_adding_sheet_eV": 0.553, "rigid_work_of_separation_J_per_m2": 0.443, "spacing_between_outer_planes_A": 2.986}, "cells": [{"contact_thickness": "4 planes", "contact_strains": [0.0088, -0.0233], "area_A2": 162.45, "weight": 0.5, "values": {"electron_barrier_eV": -0.973, "hole_barrier_eV": 1.745, "work_function_of_slab_underside_eV": 4.052, "vacuum_level_change_on_adding_sheet_eV": 0.53, "rigid_work_of_separation_J_per_m2": 0.431, "spacing_between_outer_planes_A": 2.99}, "largest_force_eV_per_A": 0.036, "structure_from_learned_potential": {"cell_A": [[0.0, 7.152, 0.0], [-22.712, -3.576, 0.0], [0.0, 0.0, 31.553]], "symbols": ["Bi", "Bi", "Se", "Se", "Se", "Bi", "Bi", "Se", "Se", "Se", "Bi", "Bi", "Se", "Se", "Se", "Bi", "Bi", "Se", "Se", "Se", "Bi", "Bi", "Se", "Se", "Se", "Bi", "Bi", "Se", "Se", "Se", "Bi", "Bi", "Se", "Se", "Se", "Bi", "Bi", "Se", "Se", "Se", "Bi", "Bi", "Se", "Se", "Se", "Bi", "Bi", "Se", "Se", "Se", "Bi", "Bi", "Se", "Se", "Se", "In", "In", "In", "In", "In", "In", "In", "In", "In", "In", "In", "In", "In", "In", "In", "In", "In", "In", "In", "In", "In", "In", "In", "In", "In", "In", "In", "In", "In", "In", "In", "In", "In", "In", "In", "In", "In", "In", "In", "In", "In", "In", "In", "In", "In", "In", "In", "In", "In", "In", "In", "In", "In", "In", "In", "In", "In", "In", "In", "In", "In", "In", "In", "In"], "positions_A": [[-30.248, 0.638, 22.996], [-28.171, 1.837, 19.1], [-30.244, 3.027, 21.004], [-30.235, 0.647, 17.488], [-28.183, 1.836, 24.545], [-26.122, 0.634, 22.996], [-24.074, 1.843, 19.106], [-26.116, 3.026, 20.999], [-26.11, 0.646, 17.484], [-24.055, 1.828, 24.545], [-28.188, 4.213, 22.995], [-26.116, 5.421, 19.111], [-28.181, 6.607, 20.994], [-28.169, 4.227, 17.487], [-26.12, 5.406, 24.544], [-21.996, 0.639, 22.996], [-19.915, 1.811, 19.13], [-21.988, 3.022, 21.008], [-21.984, 0.639, 17.524], [-19.926, 1.835, 24.548], [-24.055, 4.214, 22.994], [-22.005, 5.391, 19.11], [-24.053, 6.602, 21.012], [-24.057, 4.22, 17.485], [-21.991, 5.408, 24.546], [-17.859, 0.639, 23.003], [-15.801, 1.831, 19.115], [-17.852, 3.025, 21.016], [-17.86, 0.631, 17.487], [-15.791, 1.829, 24.551], [-19.928, 4.213, 23.001], [-17.857, 5.414, 19.126], [-19.923, 6.598, 21.005], [-19.918, 4.209, 17.524], [-17.86, 5.408, 24.551], [-13.732, 0.637, 23.004], [-11.628, 1.839, 19.14], [-13.731, 3.017, 21.01], [-13.711, 0.643, 17.546], [-11.662, 1.83, 24.552], [-15.796, 4.217, 23.001], [-13.71, 5.393, 19.13], [-15.79, 6.601, 21.018], [-15.791, 4.221, 17.512], [-13.724, 5.407, 24.553], [-9.598, 0.635, 23.0], [-7.531, 1.833, 19.095], [-9.584, 3.021, 21.013], [-9.598, 0.64, 17.49], [-7.531, 1.83, 24.547], [-11.666, 4.21, 23.008], [-9.583, 5.42, 19.106], [-11.652, 6.594, 21.008], [-11.653, 4.212, 17.507], [-9.597, 5.4, 24.55], [-2.852, 5.84, 14.595], [-1.419, 2.908, 14.6], [0.026, -0.04, 14.571], [-5.673, 4.462, 14.558], [-4.247, 1.575, 14.579], [-8.525, 3.108, 14.619], [-7.104, 0.217, 14.599], [-12.795, 4.723, 14.579], [-11.36, 1.791, 14.527], [-9.922, -1.147, 14.551], [-15.588, 3.293, 14.579], [-14.204, 0.433, 14.611], [-18.47, 2.063, 14.579], [-17.019, -0.929, 14.571], [-21.269, 0.667, 14.594], [-19.89, -2.181, 14.596], [-0.71, 5.029, 12.003], [-22.002, -1.453, 12.003], [-20.583, 2.794, 12.003], [-3.549, 3.688, 12.003], [-2.129, 0.782, 12.003], [-6.388, 2.347, 12.003], [-4.968, -0.559, 12.003], [-10.646, 3.912, 12.003], [-9.227, 1.006, 12.003], [-7.807, 5.253, 12.003], [-13.485, 2.57, 12.003], [-12.066, -0.335, 12.003], [-16.324, 1.229, 12.003], [-14.905, -1.676, 12.003], [-19.163, -0.112, 12.003], [-17.744, 4.135, 12.003], [-21.293, 0.67, 9.51], [-19.873, -2.235, 9.51], [-18.454, 2.012, 9.51], [-1.42, 2.906, 9.51], [0.0, 0.0, 9.51], [-4.258, 1.565, 9.51], [-2.839, 5.811, 9.51], [-8.517, 3.129, 9.51], [-7.098, 0.224, 9.51], [-5.678, 4.47, 9.51], [-11.356, 1.788, 9.51], [-9.936, -1.118, 9.51], [-14.195, 0.447, 9.51], [-12.776, 4.694, 9.51], [-17.034, -0.894, 9.51], [-15.615, 3.353, 9.51], [-19.163, -0.112, 7.0], [-17.744, 4.135, 7.0], [-16.324, 1.229, 7.0], [-22.002, -1.453, 7.0], [-20.583, 2.794, 7.0], [-2.129, 0.782, 7.0], [-0.71, 5.029, 7.0], [-6.388, 2.347, 7.0], [-4.968, -0.559, 7.0], [-3.549, 3.688, 7.0], [-9.227, 1.006, 7.0], [-7.807, 5.253, 7.0], [-12.066, -0.335, 7.0], [-10.646, 3.912, 7.0], [-14.905, -1.676, 7.0], [-13.485, 2.57, 7.0]]}, "structure_after_dft": {"cell_A": [[0.0, 7.152, 0.0], [-22.712, -3.576, 0.0], [0.0, 0.0, 31.553]], "symbols": ["Bi", "Bi", "Se", "Se", "Se", "Bi", "Bi", "Se", "Se", "Se", "Bi", "Bi", "Se", "Se", "Se", "Bi", "Bi", "Se", "Se", "Se", "Bi", "Bi", "Se", "Se", "Se", "Bi", "Bi", "Se", "Se", "Se", "Bi", "Bi", "Se", "Se", "Se", "Bi", "Bi", "Se", "Se", "Se", "Bi", "Bi", "Se", "Se", "Se", "Bi", "Bi", "Se", "Se", "Se", "Bi", "Bi", "Se", "Se", "Se", "In", "In", "In", "In", "In", "In", "In", "In", "In", "In", "In", "In", "In", "In", "In", "In", "In", "In", "In", "In", "In", "In", "In", "In", "In", "In", "In", "In", "In", "In", "In", "In", "In", "In", "In", "In", "In", "In", "In", "In", "In", "In", "In", "In", "In", "In", "In", "In", "In", "In", "In", "In", "In", "In", "In", "In", "In", "In", "In", "In", "In", "In", "In", "In"], "positions_A": [[-30.242, 0.644, 22.97], [-28.175, 1.834, 19.094], [-30.246, 3.026, 21.011], [-30.247, 0.646, 17.488], [-28.184, 1.836, 24.518], [-26.12, 0.644, 22.967], [-24.066, 1.838, 19.097], [-26.117, 3.03, 21.009], [-26.112, 0.65, 17.482], [-24.058, 1.83, 24.523], [-28.184, 4.222, 22.969], [-26.118, 5.418, 19.1], [-28.18, 6.602, 21.006], [-28.176, 4.223, 17.486], [-26.122, 5.412, 24.517], [-21.994, 0.64, 22.985], [-19.92, 1.815, 19.127], [-21.99, 3.022, 21.024], [-21.982, 0.641, 17.518], [-19.927, 1.828, 24.531], [-24.056, 4.219, 22.972], [-21.999, 5.396, 19.11], [-24.057, 6.603, 21.022], [-24.046, 4.22, 17.487], [-21.995, 5.406, 24.529], [-17.858, 0.635, 22.985], [-15.805, 1.82, 19.115], [-17.859, 3.023, 21.034], [-17.864, 0.633, 17.496], [-15.789, 1.82, 24.532], [-19.927, 4.212, 22.988], [-17.863, 5.407, 19.127], [-19.924, 6.596, 21.027], [-19.924, 4.212, 17.526], [-17.857, 5.399, 24.531], [-13.725, 0.632, 22.984], [-11.646, 1.831, 19.117], [-13.729, 3.015, 21.023], [-13.734, 0.635, 17.534], [-11.657, 1.826, 24.522], [-15.791, 4.209, 22.986], [-13.72, 5.389, 19.12], [-15.795, 6.592, 21.033], [-15.798, 4.209, 17.52], [-13.721, 5.4, 24.528], [-9.594, 0.639, 22.967], [-7.534, 1.831, 19.085], [-9.594, 3.024, 21.015], [-9.602, 0.642, 17.485], [-7.532, 1.831, 24.518], [-11.659, 4.212, 22.973], [-9.594, 5.414, 19.096], [-11.661, 6.596, 21.019], [-11.669, 4.212, 17.503], [-9.593, 5.404, 24.518], [-2.836, 5.801, 14.543], [-1.421, 2.917, 14.514], [-0.008, 0.014, 14.529], [-5.681, 4.486, 14.478], [-4.238, 1.567, 14.507], [-8.52, 3.111, 14.551], [-7.103, 0.236, 14.521], [-12.785, 4.699, 14.494], [-11.355, 1.778, 14.48], [-9.925, -1.141, 14.512], [-15.615, 3.34, 14.521], [-14.209, 0.442, 14.51], [-18.459, 2.02, 14.513], [-17.043, -0.893, 14.507], [-21.286, 0.678, 14.504], [-19.879, -2.221, 14.516], [-0.71, 5.029, 12.003], [-22.002, -1.453, 12.003], [-20.583, 2.794, 12.003], [-3.549, 3.688, 12.003], [-2.129, 0.782, 12.003], [-6.388, 2.347, 12.003], [-4.968, -0.559, 12.003], [-10.646, 3.912, 12.003], [-9.227, 1.006, 12.003], [-7.807, 5.253, 12.003], [-13.485, 2.57, 12.003], [-12.066, -0.335, 12.003], [-16.324, 1.229, 12.003], [-14.905, -1.676, 12.003], [-19.163, -0.112, 12.003], [-17.744, 4.135, 12.003], [-21.293, 0.67, 9.534], [-19.873, -2.235, 9.534], [-18.454, 2.012, 9.534], [-1.42, 2.906, 9.534], [0.0, 0.0, 9.534], [-4.258, 1.565, 9.534], [-2.839, 5.811, 9.534], [-8.517, 3.129, 9.534], [-7.098, 0.224, 9.534], [-5.678, 4.47, 9.534], [-11.356, 1.788, 9.534], [-9.936, -1.118, 9.534], [-14.195, 0.447, 9.534], [-12.776, 4.694, 9.534], [-17.034, -0.894, 9.534], [-15.615, 3.353, 9.534], [-19.163, -0.112, 7.068], [-17.744, 4.135, 7.068], [-16.324, 1.229, 7.068], [-22.002, -1.453, 7.068], [-20.583, 2.794, 7.068], [-2.129, 0.782, 7.068], [-0.71, 5.029, 7.068], [-6.388, 2.347, 7.068], [-4.968, -0.559, 7.068], [-3.549, 3.688, 7.068], [-9.227, 1.006, 7.068], [-7.807, 5.253, 7.068], [-12.066, -0.335, 7.068], [-10.646, 3.912, 7.068], [-14.905, -1.676, 7.068], [-13.485, 2.57, 7.068]]}}, {"contact_thickness": "5 planes", "contact_strains": [0.0088, -0.0233], "area_A2": 162.45, "weight": 0.5, "values": {"electron_barrier_eV": -0.96, "hole_barrier_eV": 1.732, "work_function_of_slab_underside_eV": 4.018, "vacuum_level_change_on_adding_sheet_eV": 0.576, "rigid_work_of_separation_J_per_m2": 0.454, "spacing_between_outer_planes_A": 2.982}, "largest_force_eV_per_A": 0.008, "structure_from_learned_potential": {"cell_A": [[0.0, 7.152, 0.0], [-22.712, -3.576, 0.0], [0.0, 0.0, 34.095]], "symbols": ["Bi", "Bi", "Se", "Se", "Se", "Bi", "Bi", "Se", "Se", "Se", "Bi", "Bi", "Se", "Se", "Se", "Bi", "Bi", "Se", "Se", "Se", "Bi", "Bi", "Se", "Se", "Se", "Bi", "Bi", "Se", "Se", "Se", "Bi", "Bi", "Se", "Se", "Se", "Bi", "Bi", "Se", "Se", "Se", "Bi", "Bi", "Se", "Se", "Se", "Bi", "Bi", "Se", "Se", "Se", "Bi", "Bi", "Se", "Se", "Se", "In", "In", "In", "In", "In", "In", "In", "In", "In", "In", "In", "In", "In", "In", "In", "In", "In", "In", "In", "In", "In", "In", "In", "In", "In", "In", "In", "In", "In", "In", "In", "In", "In", "In", "In", "In", "In", "In", "In", "In", "In", "In", "In", "In", "In", "In", "In", "In", "In", "In", "In", "In", "In", "In", "In", "In", "In", "In", "In", "In", "In", "In", "In", "In", "In", "In", "In", "In", "In", "In", "In", "In", "In", "In", "In", "In", "In", "In", "In", "In"], "positions_A": [[-21.416, 6.006, 25.537], [-19.37, 7.2, 21.646], [-21.412, 8.393, 23.55], [-21.416, 6.01, 20.034], [-19.35, 7.2, 27.087], [-17.29, 6.008, 25.541], [-15.202, 7.192, 21.678], [-17.285, 8.389, 23.549], [-17.272, 6.006, 20.082], [-15.22, 7.202, 27.092], [-19.354, 9.585, 25.536], [-17.285, 10.752, 21.667], [-19.346, 11.971, 23.554], [-19.352, 9.59, 20.048], [-17.286, 10.779, 27.089], [-13.154, 6.01, 25.544], [-11.083, 7.192, 21.661], [-13.144, 8.394, 23.56], [-13.156, 6.006, 20.039], [-11.085, 7.199, 27.092], [-15.221, 9.583, 25.546], [-13.153, 10.782, 21.654], [-15.213, 11.964, 23.551], [-15.216, 9.57, 20.052], [-13.154, 10.776, 27.092], [-9.026, 6.004, 25.546], [-6.932, 7.218, 21.667], [-9.022, 8.391, 23.549], [-9.004, 6.014, 20.068], [-6.959, 7.195, 27.092], [-11.091, 9.585, 25.543], [-8.992, 10.778, 21.674], [-11.09, 11.967, 23.554], [-11.072, 9.59, 20.07], [-9.021, 10.778, 27.094], [-4.894, 6.006, 25.538], [-2.831, 7.203, 21.641], [-4.888, 8.395, 23.554], [-4.89, 6.016, 20.036], [-2.829, 7.204, 27.086], [-6.96, 9.579, 25.546], [-4.889, 10.788, 21.638], [-6.946, 11.965, 23.551], [-6.95, 9.587, 20.044], [-4.892, 10.772, 27.089], [-0.772, 6.005, 25.534], [1.288, 7.213, 21.656], [-0.765, 8.398, 23.54], [-0.759, 6.017, 20.041], [1.297, 7.199, 27.085], [-2.835, 9.584, 25.536], [-0.76, 10.781, 21.65], [-2.829, 11.977, 23.545], [-2.819, 9.595, 20.033], [-0.768, 10.78, 27.085], [-2.832, 5.809, 17.077], [-1.405, 2.91, 17.099], [0.005, 0.038, 17.123], [-5.671, 4.453, 17.11], [-4.272, 1.558, 17.13], [-8.529, 3.151, 17.06], [-7.091, 0.212, 17.044], [-12.747, 4.642, 17.076], [-11.346, 1.75, 17.133], [-9.953, -1.108, 17.145], [-15.636, 3.42, 17.116], [-14.197, 0.464, 17.091], [-18.424, 1.987, 17.104], [-17.031, -0.864, 17.123], [-21.306, 0.707, 17.099], [-19.855, -2.248, 17.088], [-0.71, 5.029, 14.542], [-22.002, -1.453, 14.542], [-20.583, 2.794, 14.542], [-3.549, 3.688, 14.542], [-2.129, 0.782, 14.542], [-6.388, 2.347, 14.542], [-4.968, -0.559, 14.542], [-10.646, 3.912, 14.542], [-9.227, 1.006, 14.542], [-7.807, 5.253, 14.542], [-13.485, 2.57, 14.542], [-12.066, -0.335, 14.542], [-16.324, 1.229, 14.542], [-14.905, -1.676, 14.542], [-19.163, -0.112, 14.542], [-17.744, 4.135, 14.542], [-21.293, 0.67, 12.017], [-19.873, -2.235, 12.017], [-18.454, 2.012, 12.017], [-1.42, 2.906, 12.017], [0.0, 0.0, 12.017], [-4.258, 1.565, 12.017], [-2.839, 5.811, 12.017], [-8.517, 3.129, 12.017], [-7.098, 0.224, 12.017], [-5.678, 4.47, 12.017], [-11.356, 1.788, 12.017], [-9.936, -1.118, 12.017], [-14.195, 0.447, 12.017], [-12.776, 4.694, 12.017], [-17.034, -0.894, 12.017], [-15.615, 3.353, 12.017], [-19.163, -0.112, 9.507], [-17.744, 4.135, 9.507], [-16.324, 1.229, 9.507], [-22.002, -1.453, 9.507], [-20.583, 2.794, 9.507], [-2.129, 0.782, 9.507], [-0.71, 5.029, 9.507], [-6.388, 2.347, 9.507], [-4.968, -0.559, 9.507], [-3.549, 3.688, 9.507], [-9.227, 1.006, 9.507], [-7.807, 5.253, 9.507], [-12.066, -0.335, 9.507], [-10.646, 3.912, 9.507], [-14.905, -1.676, 9.507], [-13.485, 2.57, 9.507], [-17.034, -0.894, 7.0], [-15.615, 3.353, 7.0], [-14.195, 0.447, 7.0], [-19.873, -2.235, 7.0], [-18.454, 2.012, 7.0], [0.0, 0.0, 7.0], [-21.293, 0.67, 7.0], [-4.258, 1.565, 7.0], [-2.839, 5.811, 7.0], [-1.42, 2.906, 7.0], [-7.098, 0.224, 7.0], [-5.678, 4.47, 7.0], [-9.936, -1.118, 7.0], [-8.517, 3.129, 7.0], [-12.776, 4.694, 7.0], [-11.356, 1.788, 7.0]]}, "structure_after_dft": {"cell_A": [[0.0, 7.152, 0.0], [-22.712, -3.576, 0.0], [0.0, 0.0, 34.095]], "symbols": ["Bi", "Bi", "Se", "Se", "Se", "Bi", "Bi", "Se", "Se", "Se", "Bi", "Bi", "Se", "Se", "Se", "Bi", "Bi", "Se", "Se", "Se", "Bi", "Bi", "Se", "Se", "Se", "Bi", "Bi", "Se", "Se", "Se", "Bi", "Bi", "Se", "Se", "Se", "Bi", "Bi", "Se", "Se", "Se", "Bi", "Bi", "Se", "Se", "Se", "Bi", "Bi", "Se", "Se", "Se", "Bi", "Bi", "Se", "Se", "Se", "In", "In", "In", "In", "In", "In", "In", "In", "In", "In", "In", "In", "In", "In", "In", "In", "In", "In", "In", "In", "In", "In", "In", "In", "In", "In", "In", "In", "In", "In", "In", "In", "In", "In", "In", "In", "In", "In", "In", "In", "In", "In", "In", "In", "In", "In", "In", "In", "In", "In", "In", "In", "In", "In", "In", "In", "In", "In", "In", "In", "In", "In", "In", "In", "In", "In", "In", "In", "In", "In", "In", "In", "In", "In", "In", "In", "In", "In", "In", "In"], "positions_A": [[-21.416, 6.013, 25.489], [-19.366, 7.204, 21.62], [-21.417, 8.397, 23.533], [-21.407, 6.018, 19.996], [-19.352, 7.2, 27.044], [-17.285, 6.007, 25.502], [-15.21, 7.193, 21.643], [-17.284, 8.391, 23.542], [-17.28, 6.008, 20.05], [-15.217, 7.192, 27.051], [-19.352, 9.586, 25.494], [-17.284, 10.759, 21.637], [-19.352, 11.971, 23.537], [-19.342, 9.591, 20.016], [-17.286, 10.774, 27.048], [-13.149, 6.004, 25.502], [-11.089, 7.189, 21.627], [-13.149, 8.388, 23.549], [-13.159, 6.003, 20.012], [-11.079, 7.194, 27.049], [-15.216, 9.582, 25.504], [-13.159, 10.778, 21.629], [-15.216, 11.964, 23.548], [-15.221, 9.579, 20.023], [-13.147, 10.767, 27.052], [-9.016, 6.006, 25.497], [-6.943, 7.211, 21.617], [-9.02, 8.387, 23.537], [-9.027, 6.004, 20.028], [-6.953, 7.198, 27.043], [-11.082, 9.58, 25.5], [-9.004, 10.771, 21.633], [-11.087, 11.962, 23.54], [-11.092, 9.582, 20.04], [-9.015, 10.772, 27.046], [-4.89, 6.012, 25.486], [-2.829, 7.205, 21.6], [-4.892, 8.394, 23.525], [-4.896, 6.013, 19.995], [-2.828, 7.209, 27.037], [-6.953, 9.585, 25.491], [-4.893, 10.785, 21.599], [-6.95, 11.966, 23.534], [-6.964, 9.584, 20.002], [-4.889, 10.78, 27.039], [-0.768, 6.016, 25.487], [1.289, 7.214, 21.615], [-0.765, 8.4, 23.525], [-0.759, 6.018, 19.999], [1.294, 7.202, 27.041], [-2.829, 9.592, 25.485], [-0.762, 10.782, 21.61], [-2.83, 11.976, 23.521], [-2.826, 9.591, 19.995], [-0.77, 10.784, 27.038], [-2.837, 5.806, 17.024], [-1.406, 2.911, 17.016], [-0.006, 0.037, 17.044], [-5.68, 4.456, 17.043], [-4.272, 1.56, 17.059], [-8.522, 3.126, 17.007], [-7.092, 0.203, 16.994], [-12.759, 4.648, 17.026], [-11.351, 1.748, 17.043], [-9.954, -1.124, 17.047], [-15.637, 3.405, 17.042], [-14.2, 0.457, 17.023], [-18.43, 1.99, 17.036], [-17.035, -0.874, 17.035], [-21.308, 0.712, 17.046], [-19.869, -2.237, 17.031], [-0.71, 5.029, 14.523], [-22.002, -1.453, 14.523], [-20.583, 2.794, 14.523], [-3.549, 3.688, 14.523], [-2.129, 0.782, 14.523], [-6.388, 2.347, 14.523], [-4.968, -0.559, 14.523], [-10.646, 3.912, 14.523], [-9.227, 1.006, 14.523], [-7.807, 5.253, 14.523], [-13.485, 2.57, 14.523], [-12.066, -0.335, 14.523], [-16.324, 1.229, 14.523], [-14.905, -1.676, 14.523], [-19.163, -0.112, 14.523], [-17.744, 4.135, 14.523], [-21.293, 0.67, 12.038], [-19.873, -2.235, 12.038], [-18.454, 2.012, 12.038], [-1.42, 2.906, 12.038], [0.0, 0.0, 12.038], [-4.258, 1.565, 12.038], [-2.839, 5.811, 12.038], [-8.517, 3.129, 12.038], [-7.098, 0.224, 12.038], [-5.678, 4.47, 12.038], [-11.356, 1.788, 12.038], [-9.936, -1.118, 12.038], [-14.195, 0.447, 12.038], [-12.776, 4.694, 12.038], [-17.034, -0.894, 12.038], [-15.615, 3.353, 12.038], [-19.163, -0.112, 9.578], [-17.744, 4.135, 9.578], [-16.324, 1.229, 9.578], [-22.002, -1.453, 9.578], [-20.583, 2.794, 9.578], [-2.129, 0.782, 9.578], [-0.71, 5.029, 9.578], [-6.388, 2.347, 9.578], [-4.968, -0.559, 9.578], [-3.549, 3.688, 9.578], [-9.227, 1.006, 9.578], [-7.807, 5.253, 9.578], [-12.066, -0.335, 9.578], [-10.646, 3.912, 9.578], [-14.905, -1.676, 9.578], [-13.485, 2.57, 9.578], [-17.034, -0.894, 7.114], [-15.615, 3.353, 7.114], [-14.195, 0.447, 7.114], [-19.873, -2.235, 7.114], [-18.454, 2.012, 7.114], [0.0, 0.0, 7.114], [-21.293, 0.67, 7.114], [-4.258, 1.565, 7.114], [-2.839, 5.811, 7.114], [-1.42, 2.906, 7.114], [-7.098, 0.224, 7.114], [-5.678, 4.47, 7.114], [-9.936, -1.118, 7.114], [-8.517, 3.129, 7.114], [-12.776, 4.694, 7.114], [-11.356, 1.788, 7.114]]}}], "notes_on_the_results": {"notes": ["in the slab's own method the sheet's conduction edge lies at −0.46 eV from the Fermi level, so with 0.1 eV of smearing electrons enter that band and hold the Fermi level there; the electron barrier uses HSE06's edge with its spin–orbit shift, which lies at −0.51 eV from that one", "a negative electron barrier means that there is none, and its size is overstated, by up to 0.51 eV, since in the slab's own method, which has no spin–orbit coupling, that band begins to fill so much later"]}, "run_times": ["starting structure from the learned potential PET-MAD, 2 runs (119 to 135 atoms): 34 to 36 s each on 16 vCPUs (AMD EPYC).", "r²SCAN+rVV10 relaxation in our DFT code, 2 runs (119 to 135 atoms): 721 to 1,734 s each on 60 vCPUs (Intel Xeon).", "r²SCAN+rVV10 single point in our DFT code, 2 runs (119 to 135 atoms): 340 to 352 s each on 60 vCPUs (AMD EPYC, Intel Xeon).", "r²SCAN+rVV10 single points on the whole and its two parts in our DFT code, 2 runs (119 to 135 atoms): 359 to 453 s each on 60 vCPUs (AMD EPYC).", "HSE06 run on the free sheet of Bi₂Se₃ for its spin–orbit shifts, without the coupling, started from r²SCAN, in our DFT code (5 atoms): 58 s on 16 vCPUs (Intel Xeon).", "HSE06 run on the free sheet of Bi₂Se₃ for its spin–orbit shifts, with the coupling, started from r²SCAN, in our DFT code (5 atoms): 725 s on 16 vCPUs (Intel Xeon)."]}